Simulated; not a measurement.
{"formula": "Dy2ErIn3Te6", "space_group": "C2/m", "property": "band gap", "method": {"name": "HSE06, without phonons or spin–orbit coupling", "program": "our DFT code", "known_error": "We have no test on a narrow gap among heavy atoms with 4f electrons in the core, and in our tests on 56 compounds of Tl, Pb or Bi, HSE06 without spin–orbit coupling missed the measured gap by 0.5 eV on average, and was usually too wide."}, "notes": ["Spin–orbit coupling, which is left out, may narrow or close this gap.", "In our tests on 257 tellurides, it took 0.2 eV off the gap in the median, and up to 0.6.", "HSE06's band edges were sought on its k-mesh, at points where the ground state's bands lie at or near their edges, and where its own levels pointed to a narrower gap. So a place that symmetry doesn't fix is usually taken from those bands, and is only rough.", "Real 4f levels can lie within the gap, and absorb light below it.", "Coordinates of k are in the reciprocal axes of the conventional cell.", "The remaining notes are on the crystal's structure and ground state.", "Dy and Er are calculated as trivalent, with their 4f electrons held in the core, so those moments and levels are left out. Their PAW files are pslibrary's, regenerated with an added f projector that was set by agreement with VASP.", "The ground state's values with spin–orbit coupling are our DFT code's without it, plus the changes that VASP finds in r²SCAN, since our DFT code can't add it with our PAW files that hold 4f electrons in the core."], "caution": "The crystal's structure or ground state is in some doubt; see the notes after the results.", "structure": {"cell": {"a": 7.538, "b": 13.054, "c": 8.41, "beta": 107.37}, "sites": [["Dy", "4g", 0, 0.3334, 0], ["Er", "2a", 0, 0, 0], ["In", "2d", 0, 0.5, 0.5], ["In", "4h", 0, 0.1673, 0.5], ["Te", "4i", 0.2579, 0, 0.7795], ["Te", "8j", 0.2388, 0.1657, 0.2197]], "relaxed_in": "r²SCAN+rVV10", "starting_structure": "a calculated one from the Alexandria database"}, "values": {"band_gap_eV": 0.18, "gap_type": "indirect", "valence_top_at": "zone-boundary point k = (0, 0, 0.5)", "conduction_bottom_at": "zone-boundary point k = (0.5, 0.5, −0.5)", "least_direct_gap_eV": 0.87, "least_direct_gap_at": "near k = (0, 0.1, 0.5)", "band_gap_with_spin_orbit_eV": null}, "ground_state": {"method": "r²SCAN+rVV10", "program": "our DFT code", "energy_above_hull_meV_per_atom": 21, "band_gap_eV": 0.0, "band_gap_with_spin_orbit_eV": 0.0, "magnetic_order_without_4f_moments": "none"}, "notes_on_the_results": {"notes": ["The gap with spin–orbit coupling isn't calculated, since our PAW files with 4f electrons in the core are only scalar-relativistic. The change that VASP finds in the ground state's gap can't stand in for it, since that gap is closed or may be inverted.", "The remaining notes are on the crystal's structure and ground state.", "The ground state's bands, in r²SCAN+rVV10, touch or overlap only slightly, and that functional can close a real gap."]}, "run_times": {"this_property": ["Our DFT code, HSE06 single point with band energies, 3 runs (12 atoms, 36 k-points): from 5.5 min (bands at 14 k-points) to 11 min (bands at 15 k-points) on 16 vCPUs, summing to 22 min."]}}